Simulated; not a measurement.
{"formula": "CdInNpBr6", "space_group": "P-31c", "property": "orbital make-up of the electronic states", "method": {"name": "r²SCAN+U (U = 1 eV on Np), with Löwdin's projections of the states", "program": "dft", "known_error": "We haven't tested it with a U on an f shell, and without a U another choice of orbitals often changes a share by 10 to 60% of itself, and typically moves a centre by 0.1 eV, or by 0.3 for an early metal's d and 0.7 for a metal's p."}, "notes": ["The DFT code projects the states on free atoms' orbitals, made orthogonal by Löwdin's method, and our own script averages over energy, so counts and shares are approximate.", "A shell's centre is the mean energy of the middle 80% of its filled states, over all its element's atoms, and its marks are the means around their 10% and 90% points. Its count includes its share of the bonds, so a formally empty shell has one too.", "In our tests against measurement (in arXiv:1505.05245 and arXiv:2007.11150), r²SCAN put the d states of Zn and Cd 1.6 to 3.2 eV too high.", "Energies are from the valence-band top, and states are counted down to −12 eV, or −17 for Cd 4d, In 5s, In 5p, Np 6d and Br 4p. A shell may have gaps between its marks, so its centre is a mean and needn't be a level. Weight in a distant band can pull a mark far out, and the centre too.", "The U lowers the filled states of the shell that it acts on and raises the empty ones, so these figures depend on its size.", "In reality the 5f states of Np are much changed by spin–orbit coupling and by correlation, which are left out, so their figures are only a rough guide.", "The shares of the highest filled and the lowest empty state are means over any states that are degenerate with them. Those within 0.3 eV can differ, since a flatter band nearby can outweigh that state.", "The rest of the states lies in shells that aren't named, such as most elements' outer s, or in no orbital, as between the atoms. At the lowest empty state it is so large that the named shells are a poor description. Most metals' empty p shells aren't projected on, so their neighbours' counts and shares take in part of that weight.", "The d shell of Np is wide enough to take in part of the neighbours' states, so its weight in the filled states can be too high.", "These states are calculated without spin–orbit coupling, which would split Br 4p and In 5p.", "The remaining notes are on the crystal's structure and ground state.", "The ground state's moments on neptunium are the spins alone, without the orbital moments that spin–orbit coupling brings. The real moments on neptunium, and their order, may be quite different, or they may vanish.", "With spin–orbit coupling a gap in r²SCAN+U is usually too narrow, so it needn't be nearer the real one than the gap without.", "r²SCAN+U can choose the wrong magnetic order, or give one to a crystal that really has none."], "caution": "The crystal's structure or ground state is in some doubt; see the notes after the results.", "structure": {"cell": {"a": 7.397, "c": 14.047}, "sites": [["Cd", "2c", "1/3", "2/3", 0.25], ["In", "2b", 0, 0, 0], ["Np", "2d", "2/3", "1/3", 0.25], ["Br", "12i", 0.0132, 0.3714, 0.1352]], "relaxed_in": "r²SCAN+U (U = 1 eV on Np)", "starting_structure": "a calculated one from the Alexandria database"}, "values": {"filled_shells": {"Cd 4d": {"electrons_per_atom": 10.0, "centre_eV": -8.19, "lower_mark_eV": -8.3, "upper_mark_eV": -8.1}, "In 5s": {"electrons_per_atom": 2.0, "centre_eV": -2.38, "lower_mark_eV": -4.5, "upper_mark_eV": -0.4}, "In 5p": {"electrons_per_atom": 0.7, "centre_eV": null, "lower_mark_eV": null, "upper_mark_eV": -1.9}, "Np 6d": {"electrons_per_atom": 1.7, "centre_eV": null, "lower_mark_eV": null, "upper_mark_eV": -1.9}, "Np 5f": {"electrons_per_atom": 4.2, "centre_eV": -0.41, "lower_mark_eV": -1.9, "upper_mark_eV": -0.1}, "Br 4p": {"electrons_per_atom": 5.4, "centre_eV": -2.44, "lower_mark_eV": -3.8, "upper_mark_eV": -1.5}}, "shares_within_0.3_eV_of_the_valence_band_top_percent": {"Np 5f": 74, "Br 4p": 20, "In 5s": 4, "Np 6d": 1, "the rest": 1}, "shares_within_0.3_eV_of_the_conduction_band_bottom_percent": {"Np 5f": 80, "Np 6d": 4, "Br 4p": 3, "In 5p": 3, "the rest": 10}, "shares_of_the_highest_filled_state_percent": {"Np 5f": 50, "Br 4p": 32, "In 5s": 16, "Np 6d": 1, "the rest": 1}, "shares_of_the_lowest_empty_state_percent": {"Np 6d": 27, "In 5p": 16, "Br 4p": 7, "the rest": 51}, "other_spins_edge_below_the_valence_band_top_eV": 0.26, "other_spins_edge_above_the_conduction_band_bottom_eV": 0.16, "top_and_bottom_have_opposite_spins": false}, "ground_state": {"method": "r²SCAN+U", "program": "dft", "energy_above_hull_meV_per_atom": 48, "magnetic_order": "ferromagnetic", "kind_of_order_is_decided_in_this_method": false}, "notes_on_the_results": {"notes": ["Part of In 5p lies far down, among the s bands, which pull its lower mark down to −14.6 eV, and can pull its centre too, which comes out at −4.68 eV, so neither is given as a value.", "Part of Np 6d lies far down, among the s bands, which pull its lower mark down to −14.7 eV, and can pull its centre too, which comes out at −4.52 eV, so neither is given as a value.", "The remaining notes are on the crystal's structure and ground state.", "The magnetic order is undecided, since the lowest states are too close to rank with confidence. The spins lie 7.4 Å or more apart and hardly couple, so they would be paramagnetic at all but the lowest temperatures.", "The gap depends on the order: in r²SCAN+U and on the same k-points, another state, with opposed spins and no net moment, has a gap that is 0.13 eV wider.", "The electrons with a U may settle in several states, and this is the lowest that a search found in this cell."]}, "run_times": {"this_property": ["r²SCAN+U single point with density of states (18 atoms, 48 k-points, 324-point k-mesh for the density of states, spin-polarised): 84 s on 16 vCPUs (Intel Xeon)."]}}